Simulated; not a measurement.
{"formula": "Mg2CdTeSe2", "space_group": "Cmc2_1", "property": "a calculation that gave no result", "of": {"calculation": "a search for hops in a learned potential", "settings": {"ion": "Se", "by": "interstitial"}}, "method": {"name": "a search for hops in a learned potential, for the crystal as relaxed in r²SCAN+rVV10", "program": "UPET 0.3.1, and the DFT code"}, "notes": ["The remaining notes are on the crystal's structure and ground state.", "The gap in r²SCAN+rVV10 is typically 20 to 30% too narrow, by our tests.", "With spin–orbit coupling a gap in r²SCAN+rVV10 is usually too narrow, so it needn't be nearer the real one than the gap without."], "structure": {"cell": {"a": 13.077, "b": 7.498, "c": 7.064}, "sites": [["Mg", "8b", 0.1778, 0.156, 0], ["Cd", "4a", 0, 0.3163, 0.4743], ["Te", "4a", 0, 0.3206, 0.8734], ["Se", "8b", 0.1733, 0.1613, 0.3641]], "relaxed_in": "r²SCAN+rVV10", "starting_structure": "a calculated one from the Alexandria database"}, "ground_state": {"method": "r²SCAN+rVV10", "program": "dft", "energy_above_hull_meV_per_atom": 57, "magnetic_order": "none"}, "notes_on_the_results": {"notes": ["No barrier is given for interstitial Se, since the learned potential PET-MAD lets the extra Se bond to another, as a neutral atom would and an ion wouldn't, so it may have missed the ion's own hops. So DFT had no sound path to calculate. The search ran in the learned potential PET-MAD, in a supercell of 48 atoms that repeats every 10.3 Å, with the crystal's lattice held. The interstitial and its saddles were then relaxed again in a cell of 288 atoms (19.9 Å), whose energies are given. The potential has no notion of charge. The interstitial can rest in several forms. Form A is at (0.50, 0.33, 0.27), with 1 Te at 2.62 Å, 1 Cd at 2.65 Å and 2 Mg at 2.69 Å (1 atom of Te has moved 1.4 Å). Form B, which is 0.02 eV higher, is a pair of Se atoms 2.44 Å apart that share one Se site. Form C, which is 0.01 eV higher, is a pair of Se atoms 2.44 Å apart that share one Se site. Form D, which is 0.06 eV higher, is at (0.00, 0.20, 0.04), with 2 Mg at 2.51 to 2.56 Å and 1 Te at 2.54 Å (1 atom of Te has moved 1.1 Å). Form E, which is 0.09 eV higher, is at (0.09, 0.54, 0.34), with 1 Te at 2.58 Å, 1 Cd at 2.60 Å and 1 Mg at 2.69 Å (1 atom of Te has moved 1.2 Å). Form F, which is 0.18 eV higher, is a pair of Se atoms 2.45 Å apart that share one Se site. Form G, which is 0.15 eV higher, is a pair of Se atoms 2.44 Å apart that share one Se site. Form H, which is 0.19 eV higher, is at (0.35, 0.11, 0.34), with 2 Mg at 2.47 to 2.87 Å and 1 Te at 2.59 Å. Energies are counted from the interstitial's lowest form. The interstitial's lowest hops are one from form A to form G, in which 2 atoms move together, by 2.37 and 1.14 Å, with its saddle at 0.34 eV; one from form B to form E, in which 2 atoms move together, by 1.75 and 1.27 Å, at 0.42 eV; one from form B to form C, of 1.94 Å in the ab plane, at 0.46 eV; one from form E to form H, of 0.95 Å along ⟨110⟩, at 0.46 eV; one from form B to form F, of 1.91 Å along a, at 0.46 eV. Of 40 candidate hops, 32 were followed to a saddle, and 18 of those proved to be several hops in a row. The search dropped 8 of the 40 beforehand, for lying over about 5 eV halfway or for sliding to another resting place. As the potential relaxes them, without DFT, the hops that it followed to a saddle cross the crystal in the ab plane at 0.51 eV. That figure doesn't count as a value. Every barrier, place, length and energy here, but the perfect crystal's, comes from structures that the learned potential relaxed and DFT didn't. In the supercell the potential has 0.50 eV for the saddle that limits its own easiest path, and on the same structures, with no atom moved, a second potential, PET-OMat, has 0.45 eV."]}, "run_times": {"this_calculation": ["The learned potential PET-MAD, relaxations and nudged elastic bands for an interstitial's hops, then single points of the smaller cell in PET-OMat (49 atoms, at least 32 paths, minima and saddles relaxed again with 289 atoms): 86 min on 16 vCPUs (AMD EPYC)."]}}